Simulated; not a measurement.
{"formula": "Na3HBrCl", "space_group": "P2_1/m", "property": "band gap", "method": {"name": "HSE06, without phonons or spin–orbit coupling, but for the values that name the coupling", "program": "dft", "known_error": "In our tests on 150 semiconductors to which it gave 1 to 4 eV, HSE06 missed the measured gap by 0.3 eV on average, and was up to about 1 eV too narrow in ionic ones."}, "notes": ["HSE06's band edges were sought on its k-mesh, at points where the ground state's bands lie at or near their edges, and where its own levels pointed to a narrower gap. So a place that symmetry doesn't fix is usually taken from those bands, and is only rough.", "Coordinates of k are in the reciprocal axes of the conventional cell."], "structure": {"cell": {"a": 8.096, "b": 4.062, "c": 8.862, "beta": 97.19}, "sites": [["Na", "2e", 0.0929, 0.25, 0.3555], ["Na", "2e", 0.3504, 0.25, 0.9735], ["Na", "2e", 0.6176, 0.25, 0.3403], ["H", "2e", 0.6141, 0.25, 0.0951], ["Br", "2e", 0.6579, 0.25, 0.6811], ["Cl", "2e", 0.1377, 0.25, 0.6639]], "relaxed_in": "r²SCAN+rVV10", "starting_structure": "a calculated one from the Alexandria database"}, "values": {"band_gap_eV": 3.89, "gap_type": "direct", "valence_top_at": "near k = (0.23, 0, −0.18)", "conduction_bottom_at": "near k = (0.23, 0, −0.18)", "least_direct_gap_eV": 3.89, "band_gap_with_spin_orbit_eV": 3.88}, "ground_state": {"method": "r²SCAN+rVV10", "program": "dft", "energy_above_hull_meV_per_atom": 95, "band_gap_eV": 3.08, "magnetic_order": "none"}, "notes_on_the_results": {"notes": ["The valence bands are as high at the zone-boundary point k = (0.5, 0, −0.5), to within 0.01 eV.", "The gap with spin–orbit coupling is HSE06's, less the 0.01 eV that the coupling takes from the gap in r²SCAN on this structure."]}, "run_times": {"this_property": ["HSE06 single point with band energies (12 atoms, 30 k-points, bands at 7 k-points): 18 s on 16 vCPUs (Intel Xeon).", "r²SCAN single point, 2 runs (12 atoms): 12 s (140 k-points) and 13 s (36 k-points) on 4 vCPUs (Intel Xeon).", "r²SCAN single point with band energies (12 atoms, 36 k-points, bands at 92 k-points): 5 s on 16 vCPUs (Intel Xeon).", "r²SCAN single point with band energies (12 atoms, 36 k-points, bands at 29 k-points): 10 s on 4 vCPUs (Intel Xeon).", "r²SCAN+SOC single point with band energies (12 atoms, 36 k-points, with a search for the band edges over many further k-points): 8 s on 16 vCPUs (Intel Xeon).", "Together these used 11 vCPU-minutes.", "Of these, the runs added for a study of the band edges with spin–orbit coupling (methods run: r²SCAN, r²SCAN+SOC) used 5.8 vCPU-minutes.", "A calculation may also rest on runs that weren't added for it."]}}